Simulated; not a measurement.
{"formula": "Sr2TiO4", "space_group": "I4/mmm", "property": "orbital make-up of the electronic states", "method": {"name": "r²SCAN, with Löwdin's projections of the states", "program": "our DFT code", "known_error": "In our tests on 61 crystals, our DFT code and VASP agreed within 0.05 eV on a centre and 1 point on a share nine times in ten, but another choice of orbitals often changes a share by 10 to 60% of itself, and typically moves a centre by 0.1 eV, or by 0.3 for an early metal's d and 0.7 for a metal's p."}, "notes": ["Our DFT code projects the states on free atoms' orbitals, made orthogonal by Löwdin's method, and our own script averages over energy, so counts and shares are approximate.", "A shell's centre is the mean energy of the middle 80% of its filled states, over all its element's atoms, and its marks are the means around their 10% and 90% points. Its count includes its share of the bonds, so a formally empty shell has one too.", "What a shell has below the lowest energy that is counted, as in the 2s bands of N, O and F, is left out, so its count can be short.", "Energies are from the valence-band top, and states are counted down to −12 eV. A shell may have gaps between its marks, so its centre is a mean and needn't be a level. Weight in a distant band can pull a mark far out, and the centre too.", "The shares of the highest filled and the lowest empty state are means over any states that are degenerate with them. Those within 0.3 eV can differ, since a flatter band nearby can outweigh that state.", "The rest of the states lies in shells that aren't named, such as most elements' outer s, or in no orbital, as between the atoms. Most metals' empty p shells aren't projected on, so their neighbours' counts and shares take in part of that weight.", "The empty d shell of Sr is projected on for the shares, and not for the counts.", "The d shell of Sr is wide enough to take in part of the neighbours' states, so its weight in the filled states can be too high.", "The remaining notes are on the crystal's structure and ground state.", "The gap in r²SCAN is typically 20 to 30% too narrow, by our tests."], "caution": "The crystal's structure or ground state is in some doubt; see the notes after the results.", "structure": {"cell": {"a": 3.889, "c": 12.586}, "sites": [["Sr", "4e", 0, 0, 0.3547], ["Ti", "2a", 0, 0, 0], ["O", "4c", 0, 0.5, 0], ["O", "4e", 0, 0, 0.1578]], "relaxed_in": "r²SCAN", "starting_structure": "a measured one from the Crystallography Open Database"}, "values": {"filled_shells": {"Ti 3d": {"electrons_per_atom": 2.0, "centre_eV": -3.02, "lower_mark_eV": -4.2, "upper_mark_eV": -1.6}, "O 2p": {"electrons_per_atom": 5.1, "centre_eV": -1.77, "lower_mark_eV": -3.6, "upper_mark_eV": -0.4}}, "shares_within_0.3_eV_of_the_valence_band_top_percent": {"O 2p": 94, "Sr 4d": 4, "the rest": 2}, "shares_within_0.3_eV_of_the_conduction_band_bottom_percent": {"Ti 3d": 94, "O 2p": 3, "Sr 4d": 3}, "shares_of_the_highest_filled_state_percent": {"O 2p": 98, "Sr 4d": 1, "the rest": 1}, "shares_of_the_lowest_empty_state_percent": {"Ti 3d": 96, "Sr 4d": 3}}, "ground_state": {"method": "r²SCAN", "program": "our DFT code", "energy_above_hull_meV_per_atom": 0, "magnetic_order": "none"}, "notes_on_the_results": {"notes": ["The remaining notes are on the crystal's structure and ground state.", "Learned potentials relaxed some other structures of this formula and put them higher, and DFT didn't calculate them, so one may still be lower."]}, "run_times": {"this_property": ["Our DFT code, r²SCAN single point with density of states, 2 runs (7 atoms, 7×7×7 k-mesh, 15×15×15 k-mesh for the density of states): 5 to 12 s each on 16 vCPUs (AMD EPYC).", "Of these, the runs added for the analysis of the shells used 3.2 vCPU-minutes.", "Of these, the runs added for the analysis of the band edges used 80 vCPU-seconds."]}}